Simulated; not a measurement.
{"formula": "K2(OH)Br", "space_group": "P2_1/m", "property": "surface energy and band edges", "of": {"face": "(0 0 1)", "termination": "K, with Br at 0.66 Å beneath it as cut"}, "method": {"name": "r²SCAN on a slab, with HSE06 for the band edges that are marked so", "program": "dft", "known_error": "In our tests on ten faces, ionisation energies were on average 0.4 eV off in HSE06 and 0.8 in r²SCAN, and up to 1.1 and 1.7 too low (MgO), and seven faces' affinities 0.3 and 0.4 eV off on average, and up to 0.9 and 1.2; the surface energy is untested."}, "notes": ["The cut breaks 14.0 K–Br (3.33 Å) bonds per nm², for the two new faces together.", "The slab is bare and stoichiometric. A learned potential (PET-OMat) chose its cut and starting positions, from which r²SCAN relaxed it, with its middle held. A reconstruction may have been missed.", "The remaining notes are on the crystal's structure and ground state.", "The gap in r²SCAN is typically 20 to 30% too narrow, by our tests."], "values": {"surface_energy_J_per_m2": 0.26, "ionisation_energy_eV": 4.75, "electron_affinity_eV": 0.46, "ionisation_energy_hse06_eV": 5.5, "electron_affinity_hse06_eV": 0.33, "tensile_surface_stress_averaged_over_directions_N_per_m": 0.2, "outer_atoms_move_out_from_slab_middle_A": {"K": -0.14}}, "structure": {"cell": {"a": 6.71, "b": 4.248, "c": 8.47, "beta": 108.15}, "sites": [["K", "2e", 0.205, 0.25, 0.3818], ["K", "2e", 0.2098, 0.25, 0.966], ["O", "2e", 0.8135, 0.25, 0.8281], ["H", "2e", 0.6622, 0.25, 0.7887], ["Br", "2e", 0.6784, 0.25, 0.3]], "relaxed_in": "r²SCAN", "starting_structure": "a calculated one from the Materials Project", "slab": {"atoms": 30, "thickness_A": 24.1, "surface_cell": {"a": 4.25, "b": 6.71, "gamma": 90.0}}}, "ground_state": {"method": "r²SCAN", "program": "dft", "energy_above_hull_meV_per_atom": 3, "magnetic_order": "none"}, "run_times": {"this_property": ["The learned potential PET-OMat, first guess at the structure, which DFT may not use (10 atoms): 7 s on 4 vCPUs (AMD EPYC).", "The learned potential PET-OMat, screening and relaxations of candidate slabs, 3 runs (at most 128 atoms): from 96 s (1 face) to 7.0 min (14 faces) on 16 vCPUs (AMD EPYC), summing to 10 min.", "r²SCAN relaxation in a fixed cell, 10 runs (cell with vacuum): from 8 s (20 atoms, 8 k-points, 4 steps) to 37 s (60 atoms, 6 k-points, 5 steps) on 16 vCPUs (AMD EPYC), summing to 3.0 min.", "r²SCAN single point, 9 runs: from 7 s (10 atoms, 45 k-points) to 18 s (20 atoms, 15 k-points, cell with vacuum) on 4 vCPUs (AMD EPYC), summing to 1.9 min.", "r²SCAN single point, 9 runs (cell with vacuum): from 7 s (30 atoms, 15 k-points) to 21 s (60 atoms, 6 k-points) on 16 vCPUs (AMD EPYC), summing to 2.0 min.", "r²SCAN single point with band energies, 5 runs (cell with vacuum): from 18 s (30 atoms, 15 k-points, bands at 26 k-points) to 44 s (60 atoms, 6 k-points, bands at 17 k-points) on 16 vCPUs (AMD EPYC), summing to 2.4 min.", "r²SCAN single point with band energies, 2 runs (10 atoms, bands at 1 k-point): 6 s (30 k-points) and 7 s (45 k-points) on 4 vCPUs (AMD EPYC).", "HSE06 single point with band energies (10 atoms, 30 k-points, bands at 3 k-points): 10 s on 16 vCPUs (AMD EPYC).", "HSE06 single point, 5 runs (cell with vacuum): from 18 s (20 atoms, 6 k-points) to 56 s (40 atoms, 4 k-points) on 16 vCPUs (AMD EPYC), summing to 2.7 min.", "Together these used 5.7 vCPU-hours.", "These runs were for 5 cuts of its faces together."]}}